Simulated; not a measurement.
{"formula": "YCu11Zn", "space_group": "C2/m", "property": "optical response and colour of a metal", "method": {"name": "r²SCAN", "program": "dft", "known_error": "In our tests on 21 metals, its reflectance near 633 nm missed the measured one by 4 percentage points in the median, but by 19 to 28 in copper, TiN and AuAl₂, and in an earlier test by 38 in VN."}, "notes": ["The spectrum is that of independent particles, without local fields or spin–orbit coupling. The free electrons' damping isn't calculated, but taken as 0.1 eV. The transitions between bands are smeared by 0.1 eV, and their lifetimes, which would smooth peaks and dips, are left out.", "A reflectance is a flat surface's at normal incidence, and the colour is that of its mirror reflection in daylight. They and ε are means over polarisations. The film is free-standing and has that mean ε, and the sunlight is AM1.5G. The sphere is far smaller than the wavelength, and a value for a range is a mean over photon energy.", "r²SCAN puts the filled d bands of Cu too high, so any transitions from them begin too low, in a true metal by some tenths of an eV.", "The lowest plasmon is taken as the first energy at which ε₁ rises through zero with an ε₂ under 2, or under 5 if that zero is sharp. The strongest peak of energy loss can lie far higher. Over 8 eV ε₁ often grazes zero, so the plasmon can be many eV wide, and another zero could have counted. Its energy hasn't been tested against measurement."], "structure": {"cell": {"a": 4.79, "b": 11.848, "c": 6.428, "beta": 111.43}, "sites": [["Y", "2a", 0, 0, 0], ["Cu", "2c", 0, 0, 0.5], ["Cu", "4e", 0.25, 0.25, 0], ["Cu", "8j", 0.1108, 0.3879, 0.2223], ["Cu", "8j", 0.1691, 0.1794, 0.3534], ["Zn", "2d", 0, 0.5, 0.5]], "relaxed_in": "r²SCAN", "starting_structure": "a calculated one from the Alexandria database"}, "values": {"unscreened_plasma_energy_of_free_electrons_eV": 5.33, "least_unscreened_plasma_energy_over_polarisations_eV": 4.36, "polarisation_of_plasmon_and_onset": "in the direction in which the crystal conducts best", "lowest_plasmon_eV": 11.38, "interband_onset_eV": null, "reflectance_percent": {"450 nm": 58, "550 nm": 61, "633 nm": 71, "650 nm": 74}, "permittivity_at_633_nm": {"ε1": -11, "ε2": 11}, "interband_ε2": {"0.5 eV": 128, "0.75 eV": 81, "1 eV": 41, "1.25 eV": 28, "1.5 eV": 17, "2 eV": 11, "3 eV": 11, "5 eV": 4.6}, "plasmonic_quality_−ε1/ε2_at_633_nm": 1.1, "colour_CIELAB": {"L*": 83, "a*": 4, "b*": 4, "C*": 6}, "sunlight_absorbed_by_an_opaque_piece_percent": 25, "daylight_through_a_10_nm_film_percent": 32, "width_of_hyperbolic_range_eV": 0.0, "absorption_of_a_small_sphere_in_water_um2_per_um3": {"400 to 700 nm": 20, "700 to 1350 nm": 2.5}, "mean_interband_ε2_from_800_to_2500_nm": 53}, "ground_state": {"method": "r²SCAN", "program": "dft", "energy_above_hull_meV_per_atom": 18, "magnetic_order": "none"}, "notes_on_the_results": {"notes": ["The free electrons' plasma energy is 5.33 eV (5.8 along b, 5.7 at 11° from c and 4.4 at 10° from a). The plasmon is given for light polarised in the direction in which the crystal conducts best. That polarisation's ε₁ first rises through zero at 7.52 eV, but with an ε₂ of 2.3 that is too damped to count as a plasmon. With such a loss a zero counts only if its width is under a fifth of its energy, and this one's width is 4.70 eV. The lowest zero that is sharp, or has little loss, is the plasmon at 11.38 eV.", "For light polarised in the direction in which the crystal conducts best, the ε₂ of the transitions between bands is already over 1 at 0.3 eV, the lowest energy that is looked at, so no onset is given. A clear window, in which it stays under 1 just above the plasmon, is looked for only where the plasmon lies under 5 eV.", "At 633 nm, depending on the polarisation, the reflectance runs from 66 to 74%, a contrast of 8 points.", "The absorption of a small sphere of it in water has no strong, clear peak between 0.5 and 5 eV, but rises to 100 μm² per μm³ by 5 eV. The sphere's plasmon needs ε₁ near −3.5 and a small ε₂.", "From 7.53 eV to 8 eV, the highest that is looked at, ε₁ is negative for one polarisation and positive for another. But to count as hyperbolic it has to be larger in size than ε₂ in both, and no such range is 0.05 eV wide. Within that stretch it comes nearest at 7.84 eV, where ε is −0.35 + 1.8i at 4° from a and 0.29 + 2.6i along b."]}, "run_times": {"this_property": ["r²SCAN single point with independent-particle optics (13 atoms, 375 k-points, 177 bands, k·p interpolation between the k-points): 1.9 min on 16 vCPUs (AMD EPYC)."]}}